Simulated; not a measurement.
{"formula": "GdVO3", "space_group": "Pc", "property": "Bader charges", "method": {"name": "r²SCAN+U (U = 1 eV on V), with Bader's analysis of the density", "program": "our DFT code", "known_error": "In our tests on over 100 crystals, our DFT code's and VASP's mean charges of an element differed by 0.01 e in the median, and by about 0.3 e at most, in perchlorates, where our DFT code's match a calculation with all the electrons."}, "notes": ["A Bader charge is not an oxidation state: in a salt it's usually smaller, and in an alloy it also counts how the atoms share the space.", "Our own script averages the atoms' charges, and gives any maximum of the density on a bond between two like atoms of a non-metal or metalloid to those atoms.", "The remaining notes are on the crystal's structure and ground state.", "In our tests on oxides, the gap in r²SCAN with a U missed measured ones by 0.5 eV on average, and was about as often too wide as too narrow.", "r²SCAN+U can choose the wrong magnetic order, or give one to a crystal that really has none.", "With a U, an order of the d orbitals can distort a crystal far more than it really does."], "caution": "The crystal's structure or ground state is in some doubt; see the notes after the results.", "values": {"mean_charges_e": {"Gd": 2.14, "V": 1.93, "O": -1.36}, "mean_basin_volumes_Å3": {"Gd": 15.6, "V": 7.3, "O": 12.4}}, "structure": {"cell": {"a": 3.996, "b": 3.893, "c": 7.714, "beta": 90.51}, "sites": [["Gd", "2a", 0, 0.1117, 0], ["V", "2a", 0.4984, 0.4467, 0.2988], ["O", "2a", 0.4934, 0.4716, 0.0525], ["O", "2a", 0.4992, 0.0408, 0.815], ["O", "2a", 0.9974, 0.4175, 0.315]], "relaxed_in": "r²SCAN+U (U = 1 eV on V)", "starting_structure": "a calculated one from the Open Quantum Materials Database"}, "ground_state": {"method": "r²SCAN+U", "program": "our DFT code", "energy_above_hull_meV_per_atom": 196, "magnetic_order": "antiferromagnetic"}, "notes_on_the_results": {"notes": ["The remaining notes are on the crystal's structure and ground state.", "The crystal's structure is within 0.1 Å of space group Pmc2_1.", "The crystal's relaxation began in space group P4mm with 5 atoms in the primitive cell, and didn't keep that symmetry.", "The crystal lies 196 meV per atom above another structure of this formula, one from the Materials Project in space group Pnma."]}, "run_times": {"this_property": ["Our DFT code, r²SCAN+U single point with Bader charges (20 atoms, 168 k-points, spin-polarised): 2.8 min on 16 vCPUs (AMD EPYC)."]}}